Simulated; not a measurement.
{"formula": "SnGeO3", "space_group": "R-3", "property": "relaxed structure and formation energy", "method": {"name": "r²SCAN", "program": "dft", "known_error": "On oxides and halides in our tests, it missed measured formation enthalpies by 0.07 eV per atom and volumes by 1% on average. Its competing phases and elements may have used any of our builds. Put on one zero, their energies agreed within 0.13 meV per atom in nine of ten, but about one magnetic run in fifty ended in another state."}, "notes": ["A learned potential took the relaxation's first steps, and DFT finished it. No distortion of lower symmetry was looked for, except any that an order of spins or orbitals brings, so the crystal may be unstable against one.", "The values with spin–orbit coupling rest on a further run, with no atom moved. All the others leave it out.", "The hull is built from a list of measured and predicted phases of these elements, in the same method. Most of those were relaxed by a learned potential and then loosely by DFT, which in a few left the potential's cell as it was.", "A label such as O1 counts that element's sites, in the structure's order.", "The formation energy is relative to grey Sn, diamond Ge and O₂ molecules.", "The gap in r²SCAN is typically 20 to 30% too narrow, by our tests."], "values": {"formation_energy_eV_per_atom": -1.604, "energy_above_hull_meV_per_atom": 62, "cohesive_energy_eV_per_atom": 4.74, "band_gap_eV": 2.22, "gap_is_direct": false, "least_direct_gap_eV": 2.64, "density_g_per_cm3": 4.76, "volume_Å3_per_atom": 16.7, "magnetic_order": "none", "formation_energy_with_spin_orbit_eV_per_atom": -1.598, "band_gap_with_spin_orbit_eV": 2.21, "least_direct_gap_with_spin_orbit_eV": 2.63, "dimensions_of_bonding": 3, "is_polar": false, "nearest_neighbours_Å": {"Ge–O": 1.74, "Sn–O": 2.15}, "neighbours": {"Sn": "5 O (3 at 2.15 to 2.29 and 2 at 2.68 to 2.79 Å) [1 more O at 3.25 Å]", "Ge": "4 O at 1.74 to 1.77 Å [GeO₄ tetrahedron]", "O1": "1 Ge at 1.75 Å and 2 Sn at 2.19 and 2.29 Å", "O2": "1 Ge at 1.74 Å and 3 Sn (1 at 2.15, 1 at 2.68 and 1 at 2.79 Å)", "O3": "2 Ge at 1.76 and 1.77 Å (129° apart)"}, "shortest_distances_of_other_pairs_Å": {"Ge–Ge": 3.18, "Sn–Ge": 3.44, "Sn–Sn": 3.64}, "lowest_mixture_of_other_formulas": [{"formula": "SnO2", "space_group": "P4_2/mnm", "share_of_atoms": 0.6, "formation_energy_eV_per_atom": -1.869, "structure_is_from": "the Materials Project"}, {"formula": "GeO2", "space_group": "P4_2/mnm", "share_of_atoms": 0.3, "formation_energy_eV_per_atom": -1.818, "structure_is_from": "the Materials Project"}, {"formula": "Ge", "share_of_atoms": 0.1}], "energy_above_that_mixture_meV_per_atom": 62}, "structure": {"cell": {"a": 15.534, "c": 7.192}, "sites": [["Sn", "18f", 0.0308, 0.2475, 0.4791], ["Ge", "18f", 0.0372, 0.2202, 0.9798], ["O", "18f", 0.0056, 0.7443, 0.215], ["O", "18f", 0.0161, 0.4462, 0.8039], ["O", "18f", 0.0621, 0.8794, 0.9003]], "relaxed_in": "r²SCAN", "before_relaxation": {"source": "a calculated one from the Alexandria database", "space_group": "R-3", "cell": {"a": 15.735, "c": 7.291}, "sites": [["Sn", "18f", 0.0347, 0.2509, 0.4727], ["Ge", "18f", 0.0379, 0.2197, 0.9793], ["O", "18f", 0.0048, 0.7461, 0.2164], ["O", "18f", 0.0167, 0.4466, 0.8043], ["O", "18f", 0.0609, 0.8795, 0.8987]]}}, "notes_on_the_results": {"notes": ["Through its 5 O, Sn shares edges with 3 Sn, and corners with 2 Sn (Sn–O–Sn 94°) and 5 Ge. Through its 4 O, Ge shares corners with 5 Sn and 2 Ge (Ge–O–Ge 129°).", "Another structure of this formula, one from OQMD in space group R-3 too but with its atoms arranged differently, lies 61 meV per atom below the crystal. That structure has a formation energy of −1.666 eV per atom and 15.4 Å³ per atom, and is listed with 10 atoms in its primitive cell. On its own mesh of k-points, that structure's gap is 2.8 eV in r²SCAN.", "No moments survive from a start with parallel spins.", "The band gap is indirect, from the zone-boundary point k = (0, 1, 0.5) to a point near k = (0, 0, 0.43). The least direct gap lies at a point near k = (0.44, −0.42, 0.48). Here k is in the reciprocal axes of the conventional cell."]}, "run_times": {"relaxation_and_ground_state": ["The learned potential PET-MAD, first guess at the structure, which DFT may not use (30 atoms): 11 s on 4 vCPUs (Intel Xeon).", "r²SCAN single point, 2 runs (30 atoms): 12 s (28 k-points, spin-polarised) and 15 s (112 k-points) on 16 vCPUs (AMD EPYC).", "r²SCAN single point (30 atoms, 3×3×3 k-mesh): 20 s on 4 vCPUs (AMD EPYC).", "r²SCAN relaxation (30 atoms, 28 k-points, 6 steps): 12 s on 16 vCPUs (AMD EPYC).", "r²SCAN single point with band energies, 3 runs (30 atoms, 28 k-points): from 12 s (bands at 19 k-points) to 24 s (bands at 47 k-points) on 16 vCPUs (AMD EPYC), summing to 50 s.", "r²SCAN+SOC single point with band energies (30 atoms, 3×3×3 k-mesh, bands at 10 k-points): 25 s on 16 vCPUs (AMD EPYC).", "Together these used 32 vCPU-minutes."]}}